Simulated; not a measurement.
{"step": "AlH(CH3)2Cl* → AlH(CH3)Cl* + CH3*", "face": "IrAl(110)", "about": "Part of a network of reactions for the thermal atomic layer deposition of IrAl on itself. The slab was cut from the crystal at rev-vdW-DF2's lattice (a = 3.006 Å), and is 6.5 Å thick, with its lowest 50% of atoms held and Al and Ir outermost. In rev-vdW-DF2 it had the lowest surface energy, by only 1 to 3%, of 8 endings of 5 low-index faces that aren't polar, each in its smallest cell, at chemical potentials midway between those of the film's equilibria with its two neighbouring solids. In rev-vdW-DF2's tests of this slab with Cl, CO and an adatom, a finer k-mesh than the energies' moved an energy of adsorption by up to 0.04 eV (2.2%), a wider cell (where the site was the same) by 0.02 eV (1.0%), and more held layers by 0.08 eV (4.1%), where the percentages are of those energies' mean size.", "method": "Plane-wave PAW DFT in our DFT code. rev-vdW-DF2 made the structures and vibrations, from starts that learned potentials proposed, and r²SCAN+rVV10, optB88-vdW and RPBE are single points on those structures. optB88-vdW is close kin to rev-vdW-DF2, so their agreement shows little, and RPBE has no dispersion, so it binds large fragments too weakly. A star marks what is adsorbed. Each fragment is alone in its cell on a clean face, where a film that grows is crowded and rough. Energies are electronic, with no zero-point energy unless they say so. The slab is Al32Ir32, with its lowest 32 atoms held, in a cell of 1.02 nm² by 25 Å, with a dipole correction. Its k-mesh is 2×2 shifted for structures and 3×3 for energies, which are extrapolated from a Gaussian smearing of 0.2 eV. Each energy had a search for lower electronic states. rev-vdW-DF2's also tested for a magnet, and the other methods have spin only where it found one. Wavenumbers are with the slab held still, so by the reduced mass the stretch of a bond to one of its atoms is too low, by up to about half where that atom is much the lighter. Reactants and products are each at their lowest found, and apart, from runs that aren't among those timed here. Atoms count as bonded within 1.22 times the sum of their covalent radii plus 0.1 Å, and hollows of different stacking aren't told apart.", "search": "The learned potential PET-MAD began 18 scans and 40 guesses with the bonds half made, and refined the lowest, which it also tried at 24 other places. Another learned potential climbed from 32 copies of the lowest tops. A second search began from a low pose of AlH(CH3)2Cl* that DFT had relaxed, and DFT also tried pulling that apart. DFT tried 1 of the lowest paths, and a lower one may exist. Moves between sites and conformers are taken to be faster than the step. One calculator jumped between all these structures, which is the likely cause of any warning on its trajectory's energy.", "known_errors": ["Against 15 barriers of small molecules on Ru, Rh, Ir and NiAl, derived from measurements (three are those of functionals that match molecular beams, one of them RPBE), the mean absolute error was 0.41 eV (46% of the mean size) in rev-vdW-DF2, 0.50 (55%) in r²SCAN+rVV10, 0.35 (39%) in optB88-vdW and 0.16 (18%) in RPBE. On average rev-vdW-DF2 put the 7 from the gas 0.56 eV (77%) too low, the 5 splittings on the surface 0.29 eV (31%) too low and the 3 recombinations 0.28 eV (22%) too high. In rev-vdW-DF2, 29 differences between them of over 0.2 eV (0.87 on average) were 58% off, and 86% had the right sign. So rev-vdW-DF2 missed our pass mark (0.2 eV and 25%, with differences under 50% off and 85% right in sign). RPBE met it. Trends between faces are barely tested. No measured case had a halogen, a precursor or a large ligand, or was on Mo or a silicide.", "In all 26 whole reactions that were checked against tabulated enthalpies (of metal halides, carbonyls and RuO₄), all four methods put the way from the gaseous precursor to the film too far uphill, by a mean 1.6 to 1.9 eV a molecule (47% to 57% of the mean size). Their spread doesn't show this error, and how it's shared among the steps is unknown.", "A random 162 steps were searched again on PET-MAD alone, about three times as hard and from another seed. In rev-vdW-DF2 its top was over 0.1 eV lower (about 14% of a typical barrier) in 24, and that much higher in 11. Only 10 of the lower ones were converged saddles that lead to the products, and those were at most 0.5 eV lower.", "As a test of the program alone, VASP made r²SCAN+rVV10 single points on the same structures for 1099 steps of smaller fragments without spin. Its barriers differed from our DFT code's by a mean 0.004 eV (0.6% of their mean size), and by at most 0.03."], "outcome": "On the lowest proposed path DFT found no saddle, and its start relaxed straight to the products. The top is no stationary point: DFT relaxed it with its reacting coordinates held where PET-MAD's path was highest, and with springs on any other bond within the adsorbate that was about to part.", "top_above_the_reactants_eV": {"r²SCAN+rVV10": 0.15, "optB88-vdW": 0.24, "RPBE": 0.24}, "reaction_energy_eV": {"rev-vdW-DF2": -0.34, "r²SCAN+rVV10": -0.29, "optB88-vdW": -0.38, "RPBE": -0.47, "range": "0.18 eV, 49% of their mean size (0.09 eV without RPBE)", "signs": "agree"}, "rates": {"about": "By transition-state theory, at kT/h over the highest in free energy of the top and the two sides, with no tunnelling, diffusion or count of equivalent paths. Where two fragments meet, a constant is per site, and is to be multiplied by both coverages. The adsorbate's atoms vibrate harmonically on a rigid slab, with imaginary modes and those under 50 cm⁻¹ raised to that, which understates the entropy of what is loosely bound.", "°C": [200, 300, 400], "forward": {"rev-vdW-DF2_zero_point_change_to_the_top_eV": -0.07, "rev-vdW-DF2_prefactor_over_the_top_at_300_°C_per_s": "1.1e+13", "log10_rate_constant_per_s": {"rev-vdW-DF2": [11.5, 11.8, 12.0], "r²SCAN+rVV10": [12.1, 12.3, 12.4], "optB88-vdW": [11.1, 11.5, 11.8], "RPBE": [11.1, 11.5, 11.7], "range": [1.0, 0.8, 0.7], "range_without_RPBE": [1.0, 0.8, 0.6]}}, "backward": {"rev-vdW-DF2_zero_point_change_to_the_top_eV": -0.04, "rev-vdW-DF2_prefactor_over_the_top_at_300_°C_per_s": "4.8e+11", "log10_rate_constant_per_s": {"rev-vdW-DF2": [6.3, 7.2, 7.9], "r²SCAN+rVV10": [7.5, 8.2, 8.7], "optB88-vdW": [5.6, 6.6, 7.4], "RPBE": [4.6, 5.8, 6.7], "range": [2.9, 2.4, 2.0], "range_without_RPBE": [1.9, 1.6, 1.3]}}}, "in_rev-vdW-DF2": {"apart": {"AlH(CH3)2Cl*": "Al to 2 Al and 2 Ir; C to 1 Ir; Cl to 1 Al; H to 1 Ir", "AlH(CH3)Cl*": "Al to 2 Al and 2 Ir; Cl to 1 Al; H to 1 Ir", "CH3*": "C to 1 Ir"}, "along_the_path": {"top": {"eV_against_the_top_on_the_structures_mesh": 0.0, "parting_Al1–C2_Å": 3.38, "bonded": "Al to 2 Al and 2 Ir; C to 1 Al and 1 Ir; Cl to 1 Al; H to 1 Ir"}, "after": {"eV_against_the_top_on_the_structures_mesh": -0.16, "parting_Al1–C2_Å": 2.9, "bonded": "Al to 2 Al and 2 Ir; C to 1 Ir; H to 1 Ir (×2); Cl to 1 Al"}}, "at_the_top": {"bonds_to_the_slab_Å": {"Al1–Ir(s)": [2.52, 2.59], "Al1–Al(s)": [2.92, 2.97], "C2–Ir(s)": [2.32], "C2–Al(s)": [2.33], "Cl10–Al(s)": [2.59], "H11–Ir(s)": [1.65]}, "own_bonds_Å": {"Al1–C6": 1.96, "Al1–Cl10": 2.25, "Al1–H11": 1.9}, "bader_charge_e": -0.02, "bader_charges_e": {"Al1": 2.18, "C2": -0.48, "C6": -0.72, "Cl10": -0.84}, "work_function_eV": {"clean": 5.22, "with_it": 4.85}, "d_band_centre_of_the_bonded_atoms_when_clean_eV": -1.69, "largest_move_of_a_slab_atom_Å": 0.18, "wavenumbers_cm-1": "199i 63 83 92 97 128 142 172 191 244 247 297 366 374 427 633 636 649 665 929 1159 1182 1286 1380 1393 1394 1899 2695 2887 2924 3000 3004 3007", "structure_Å": "Al1 0.00 0.00 1.95; C2 -1.30 -3.11 1.68; H3 -1.40 -2.19 2.27; H4 -0.43 -3.66 2.08; H5 -2.21 -3.71 1.97; C6 -1.10 0.59 3.46; H7 -0.47 1.09 4.22; H8 -1.88 1.29 3.15; H9 -1.59 -0.26 3.96; Cl10 1.65 -1.34 2.68; H11 1.21 1.39 1.53; Al(s) -1.79 1.20 -0.09; Al(s) 1.81 -1.35 0.10; Ir(s) 0.88 1.21 -0.08; Ir(s) -0.90 -1.28 -0.11; Al(s) 0.08 -3.78 -0.07; Ir(s) -2.58 -3.62 -0.19"}}, "notes_on_the_results": {"doubts": ["AlH(CH3)2Cl* is 1.25 eV higher in rev-vdW-DF2 in the lowest pose found with no bond past the usual limit."]}, "run_times": ["a search for a fragment's poses with the learned potential PET-MAD (75 atoms): 469 s on 16 vCPUs (Intel Xeon).", "a search for a step's saddles with the learned potential PET-MAD, 2 runs (75 atoms): 424 to 622 s each on 16 vCPUs (AMD EPYC, Intel Xeon).", "rev-vdW-DF2 search for a saddle and its ends in our DFT code, with the learned potential PET-MAD choosing the steps, 3 runs (75 atoms): 599 to 2,102 s each on 16 vCPUs (Intel Xeon).", "rev-vdW-DF2 relaxation of a slab in our DFT code (64 atoms): 18 s on 16 vCPUs (AMD EPYC).", "rev-vdW-DF2 single point on a slab in our DFT code, with a search for lower electronic states, 3 runs (64 to 75 atoms): 13 to 172 s each on 16 vCPUs (AMD EPYC).", "r²SCAN+rVV10 single point on a slab in our DFT code, with a search for lower electronic states, 2 runs (64 to 75 atoms): 79 to 173 s each on 16 vCPUs (AMD EPYC).", "optB88-vdW single point on a slab in our DFT code, with a search for lower electronic states, 2 runs (64 to 75 atoms): 30 to 33 s each on 16 vCPUs (AMD EPYC).", "RPBE single point on a slab in our DFT code, with a search for lower electronic states, 2 runs (64 to 75 atoms): 19 to 29 s each on 16 vCPUs (AMD EPYC).", "searches for saddles and their ends with a learned potential, and not DFT (75 atoms): 34 s on one shared H100.", "rev-vdW-DF2 force constants of an adsorbate by finite differences in our DFT code, 2 runs (75 atoms): 362 to 1,176 s each on 16 vCPUs (AMD EPYC, Intel Xeon)."]}